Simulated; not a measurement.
{"formula": "LiC12", "space_group": "P6/mmm", "property": "electric field gradients and quadrupole couplings", "method": {"name": "r²SCAN+rVV10", "program": "dft", "known_error": "In our tests on 74 crystals, 83 quadrupole couplings of various elements lay typically 10% from the measured ones, and within 25% four times in five, though small ones can be far off."}, "notes": ["The gradients are for atoms at rest. Vzz is the tensor's principal value of largest size. A coupling is the size of eQVzz/h, for the isotope's tabulated quadrupole moment Q (Stone, IAEA, INDC(NDS)-0833, 2021)."], "caution": "Some of these results are doubtful; see the notes after them.", "structure": {"cell": {"a": 4.278, "c": 6.946}, "sites": [["Li", "1a", 0, 0, 0], ["C", "12n", 0.3332, 0, 0.2666]], "relaxed_in": "r²SCAN+rVV10", "starting_structure": "a calculated one from the Materials Project"}, "values": {"sites": {"Li": {"Vzz_1e21_V_per_m2": 0.09, "asymmetry": 0.0, "Vzz_axis": "along c", "isotope": "7Li", "quadrupole_coupling_size_MHz": 0.085, "highest_NQR_line_MHz": 0.043}, "C": {"Vzz_1e21_V_per_m2": 1.75, "asymmetry": 0.0}}}, "ground_state": {"method": "r²SCAN+rVV10", "program": "dft", "energy_above_hull_meV_per_atom": 0, "magnetic_order": "none"}, "notes_on_the_results": {"notes": ["At C, a coarser mesh of k-points may change the gradient by up to a quarter, or by 0.04 × 10²¹ V/m² where it is small."]}, "run_times": {"this_property": ["r²SCAN+rVV10 single point with electric field gradients (13 atoms, 2,025 k-points): 6 s on 16 vCPUs (AMD EPYC).", "r²SCAN+rVV10 single point with electric field gradients (13 atoms, 1,008 k-points): 8 s on 4 vCPUs (AMD EPYC).", "Together these used 2.1 vCPU-minutes."]}}